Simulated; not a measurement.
{"title": "Selective deposition: Hf(MeCp)₂Me(OMe) [methoxo(methyl)bis(methylcyclopentadienyl)hafnium] on a layer of the inhibitor AcOH [acetic acid] on amorphous SiO₂ with 4.1 OH per nm²", "layer": {"each_molecule_binds_by": "AcOH + OH* → C₂H₃O₂* + H₂O", "molecules_in_the_full_cell": 5, "molecules_per_nm2": 3.4, "note": "The layer is taken as given here, whether or not it would form and last at a process's temperature."}, "notation": "A star marks what is bound to the surface, and an inhibitor's group is written as its formula in square brackets.", "series": [{"series": "Selective deposition: Hf(MeCp)₂Me(OMe) [methoxo(methyl)bis(methylcyclopentadienyl)hafnium] on a layer of AcOH [acetic acid] on each surface", "what_changes": "the surface"}, {"series": "Selective deposition: each precursor on a layer of AcOH [acetic acid] on amorphous SiO₂ with 4.1 OH per nm²", "what_changes": "the precursor"}, {"series": "Selective deposition: Hf(MeCp)₂Me(OMe) [methoxo(methyl)bis(methylcyclopentadienyl)hafnium] on a layer of each inhibitor on amorphous SiO₂ with 4.1 OH per nm²", "what_changes": "the inhibitor"}], "method": {"slab": "The slab was cut from a glass that the learned potential PET-MAD-S 1.6 quenched from the melt, and that r²SCAN+rVV10 relaxed to zero stress. Its lower part is held, and the cut bonds there are capped with H or OH. That potential chose which silanols to condense, and annealed the top, and r²SCAN+rVV10 then chose among several forms. Learned potentials proposed the layer's packing. For this record DFT relaxed all but the 34 held atoms of the slab's 126 (Si₂₉C₁₀H₂₂O₆₅), in a periodic cell of 12.05 by 12.04 Å at 91° (1.45 nm²) that is 30 Å high. Those atoms and that height are the full layer's.", "dft": "Plane-wave PAW DFT, with a cutoff of 540 eV (around which the plane waves fade out), the Γ point alone, Gaussian smearing of 0.01 eV and a dipole correction. Each gas is one molecule in a box, at the same cutoff. Structures were converged on r²SCAN+rVV10's own forces, to 0.05 eV/Å, or at worst 0.1, unless a doubt says otherwise, by our optimiser, in which a learned potential only chooses the next point. Each energy is then a single point with a search for lower electronic states, magnetic ones included. The values in HSE06-D3(BJ), optB88-vdW, rev-vdW-DF2 and ωB97M-V are such single points on r²SCAN+rVV10's structures, and not those methods' own minima or saddles.", "search": "The structures were proposed by the potential PET-MAD (PET-MAD-S 1.6, learned from r²SCAN without spin), with D3(BJ) added. For binding, the whole precursor was dropped on the layer from up to 32 starts, and the lowest were briefly annealed with the layer. A reaction's own start counts as bound too, unless the potential's way in to it has a hump that would hinder it. A lower start behind such a hump is noted, or listed as a reaction if it binds by over 1.8 eV. Each search's energies count from the lowest, in DFT, of a few forms of the layer alone, among them any lower one that it had itself made. These reactions were searched, unless a note says otherwise: the sort that is fastest on the clean face and up to two others, at the roomiest places that the layer leaves, and the likeliest of a few sorts of attack on the inhibitor. For each, the precursor was lowered into the layer from up to 32 starts, held with its bonds half made, and annealed. The lowest structures were climbed to saddles, or scanned along those bonds. Where the top was low, the precursor was also drawn back out by stages, to look for a higher point on its way in. DFT then converged the best path's top and its products, but didn't follow the path between them. A saddle has a negative curvature in DFT along the reacting bonds, and may have soft unstable motions besides. Where none was reached, the top is a structure that springs held, without the springs' energy, which can lie above or below the true saddle. Where the way in has a top too, the values are for the one whose free energy at 500 K is estimated to be higher, and each rate takes whichever is higher by its own method and temperature. A second learned potential also annealed some of the best structures, and its structure is used where DFT found that clearly lower. Where that had lowered a saddle much, its products were also relaxed from there, and are given if they're clearly lower. A lower pose or path, or another reaction altogether, may exist.", "states": "All of these are r²SCAN+rVV10's, unless a key names another method. An atom's number is its place in the cell, and a bonded neighbour is any atom within about 1.3 times the sum of the covalent radii, which at a saddle can be a mere contact. Energies count from the surface before the step, with any arriving gas far away. A slab's gap and edges are those of the whole thin slab at its k-points, surface states and underside included, so they aren't the material's own. The dipole is the whole cell's, and is positive where its positive end is on top. The room above a site is the mean distance to the inhibitors' nearest heavy atom from points 1.5, 3 and 4.5 Å above it, each counted up to 6 Å. Positions are those of the precursor and the atoms that hold it, with the vacuum along +z.", "rates": "Rates are by transition-state theory, from each named method's energies on r²SCAN+rVV10's structures, with a value for each temperature. The spread is the range of the methods' logarithms. rev-vdW-DF2 and optB88-vdW are close kin, so their agreement shows little. Gases are ideal, with their translation, rigid rotation, symmetry number and spin. Calculated vibrations are r²SCAN+rVV10's harmonic ones, of the whole molecule and of the surface's light atoms that it engages. A small imaginary one counts as real, and any under 50 cm⁻¹ is raised to that. Estimated vibrations come from a rule of ours, which turns a gas's rigid motions into soft vibrations and is fitted to calculated ones, so their prefactors are only typical ones. On 919 calculated states, most of them outside that fit, it misses the free energy's thermal part by 12% on average (about 13-fold in a rate at 280 °C), and by far more with bulky ligands, so it's shifted to match a like calculated state where there is one. For a bulky precursor that is bonded or reacting on an insulator's layer, that shift instead comes from fits of ours to how tightly its structure is held, made on about 4,000 calculated states. With each face left out in turn, they miss those states' thermal part by 5% on average (about threefold in a rate at 250 °C). They're less sure in the most crowded states, and at a top that is no saddle. Every site is taken to cover 0.2 nm², to match the calculated one, to ignore its neighbours and to trap each molecule that strikes it while it's empty. Desorption follows from that by detailed balance. “At once” marks a constant over kT/h, about 10¹³ s⁻¹, where this theory fails and no spread is given. A reaction's rate is how fast an unreacted site is converted for good, if that were its only reaction. A product can fall back until its by-product leaves, or until a further step uses it up, which is assumed to take a second. Only the time that a site spends unreacted is counted, so a rate can exceed that step's. The rate includes the wait for a molecule, so it can't exceed the collisions, and methods that all reach that limit may still differ on the barrier. Tunnelling, other conformers and a weakly bound molecule's free gliding are left out, so the spread isn't the whole error. These are single steps on an ideal face, and not rates of growth."}, "known_errors": ["This method's transition states missed our check against measurements: r²SCAN+rVV10 put 18 of 19, mostly of small molecules on silicon and metals, lower against the gas than experiments do, and was off by 0.38 eV on average (76% of their mean size, or 3.7 decades in a rate at 250 °C), and rev-vdW-DF2 by 0.30 eV (59%). A second check judged r²SCAN+rVV10's mean errors by pass marks that we fixed beforehand. Its measurements are mostly of small molecules, and its desorptions mostly of weakly bound ones, near 200 K. The 55 free-energy barriers to desorption from metals were 22% off, mostly too high, which passes, but is no better than guessing one value for all (rev-vdW-DF2 was 30% off, mostly too low, and misses). Without Au and Ag r²SCAN+rVV10's error is 32%, which would miss. The 31 on bare oxides and graphite were 18% off, which passes (rev-vdW-DF2 was 29% off, and misses). The 20 prefactors of desorption were 1.5 decades off, mostly too high, which only just passes, but is no better than guessing one value for all. The 16 free-energy barriers to a first reaction on metals were 26% off, mostly too low, which misses (rev-vdW-DF2 was 26% off, mostly too low, and misses). The 14 free-energy barriers to a layer's decomposition on metals were 51% off, mostly too high, which misses, and is no better than guessing one value for all (rev-vdW-DF2 was 50% off, and misses). The worst was four times too high, in a perfect layer that left its fragments no free site, and 3 more layers gave no value. The 10 chances that a precursor reacts at a collision were 4.2 decades off, too high in 8, which misses, and is no better than guessing one value for all (rev-vdW-DF2 was 4.0 decades off, too high in 8, and misses). About half of those references are our estimates from the dose that saturates a face, whereas the calculation is for its best site. The 12 chances that H₂ or CH₄ reacts at a collision with a metal were 1.6 decades off, too high in 12, which passes (rev-vdW-DF2 was 1.0 decades off, too high in 10, and passes). The 43 full layers' densities were 27% off, which misses. On metals the outcome was right for 42 of 43 molecules that react on heating, and 18 of 27 that leave whole, which misses. Another 5 of its slowest cases hadn't ended. No rate was checked for a precursor of Mo, Ru or Hf, on a native oxide, or for any precursor on a layer.", "The layer is one packing in a small periodic cell, on an ideal slab, and a missing molecule repeats in every cell. A real layer has a range of gaps, and boundaries and dirt, and can spread aside to make room. A co-reactant can also change it, as by hydrolysing a silane's remaining ligands. So these numbers don't say whether a real film grows. No barrier in a layer has been checked against a measurement.", "Forty cases on layers were searched again, from another seed and with twice the effort. In r²SCAN+rVV10, 76 bound states moved by 0.06 eV on average (5% of the binding), and three were lower by 0.2 to 0.9 eV. 126 reactions' tops moved by 0.15 eV (13% of their mean distance from the gas's level): 12 were lower by 0.2 to 1.3 eV, and 14 higher by 0.2 to 1.0. So the fastest rate at 250 °C moved over a hundredfold on 17 of 75 faces. Both searches share their potentials and their rules for sites, and can miss the same path.", "Outside the rates, energies are electronic ones, extrapolated to no smearing, with no zero-point, thermal or entropy terms and no spin–orbit coupling. They hold for this slab and coverage, and the slab's size wasn't varied for this case.", "These are calculated steps on ideal slabs, and no forecast of whether or where a film grows, even where the methods agree. A rule that we built on such steps called 22 of 50 published cases of selective deposition rightly (44%), where always saying “no selectivity” gets 25.", "The SiO₂ slab isn't in its lowest form. The values here count from the slab as it was prepared, unless they say otherwise."], "doubts": ["This is one patch of 1.5 nm² of one glass, whose sites differ from each other and from other patches'. It has strained small rings, and hollows about 5 Å deep."], "on_the_full_layer": {"the_layer_alone": {"room_above_the_roomiest_site_Å": 3.6, "gap_eV": {"r²SCAN+rVV10": 5.3, "HSE06-D3(BJ)": 6.63}, "band_edges_from_the_vacuum_eV": {"r²SCAN+rVV10": {"highest_filled": -6.75, "lowest_empty": -1.45}, "HSE06-D3(BJ)": {"highest_filled": -7.69, "lowest_empty": -1.06}}, "dipole_e_Å": -0.03}, "binding": {"value": {"quantity": "adsorption energy of the whole precursor, which is negative where it binds", "eV": {"r²SCAN+rVV10": -0.87, "HSE06-D3(BJ)": -0.91, "optB88-vdW": -1.13, "rev-vdW-DF2": -0.76, "ωB97M-V": -0.98}, "agreement": "The slab's 5 methods with dispersion agree on the sign, and span 0.37 eV, or 43% of r²SCAN+rVV10's value."}, "held_by": "no bond or hydrogen bond, going by distances", "shortest_distances_Å": {"its H to an inhibitor's O": 2.38}, "height_of_its_Hf_above_the_undisturbed_layer's_highest_heavy_atom_Å": 1.2, "bader_charge_of_the_bound_molecule_e": 0.02}, "reactions": [{"sort": "exchange of its Me with the face's O–H", "equation": "O–H* + Hf(MeCp)₂Me(OMe) → O–Hf(MeCp)₂(OMe)* + CH₄"}, {"sort": "exchange of its OMe with the face's O–H", "equation": "O–H* + Hf(MeCp)₂Me(OMe) → O–Hf(MeCp)₂Me* + MeOH"}, {"sort": "an attack at the O that anchors the inhibitor, with a ligand going to the face's Si", "equation": "[C₂H₃O₂]* + Hf(MeCp)₂Me(OMe) → Me* + [C₂H₃O₂]Hf(MeCp)₂(OMe)"}], "rates": {"celsius": [150, 250, 350], "gas_pressure_Pa": 10, "log10_collisions_with_a_site_per_second": [4.1, 4.1, 4.0], "the_whole_molecule": {"vibrations": "estimated", "entropy_of_adsorption_J_per_mol_K_at_250_C_and_1_bar": -209, "desorption": {"log10_prefactor_per_second_at_250_C": 18.8, "arrhenius_activation_energy_eV_at_250_C": {"r²SCAN+rVV10": 0.75, "rev-vdW-DF2": 0.65, "optB88-vdW": 1.02, "HSE06-D3(BJ)": 0.8, "ωB97M-V": 0.86}, "log10_rate_constant_per_second": {"r²SCAN+rVV10": [9.7, 11.5, 12.6], "rev-vdW-DF2": [11.0, 12.5, "at once"], "optB88-vdW": [6.6, 8.9, 10.5], "HSE06-D3(BJ)": [9.2, 11.1, 12.3], "ωB97M-V": [8.4, 10.4, 11.7], "spread": [4.4, 3.6, null]}}, "log10_share_of_sites_taken_if_it_did_not_react": {"r²SCAN+rVV10": [-5.6, -7.4, -8.6], "rev-vdW-DF2": [-6.9, -8.5, -9.5], "optB88-vdW": [-2.5, -4.9, -6.5], "HSE06-D3(BJ)": [-5.1, -7.0, -8.3], "ωB97M-V": [-4.3, -6.4, -7.7], "spread": [4.4, 3.6, 3.0]}}, "reactions": [{"equation": "O–H* + Hf(MeCp)₂Me(OMe) → O–Hf(MeCp)₂(OMe)* + CH₄"}, {"equation": "O–H* + Hf(MeCp)₂Me(OMe) → O–Hf(MeCp)₂Me* + MeOH"}, {"equation": "[C₂H₃O₂]* + Hf(MeCp)₂Me(OMe) → Me* + [C₂H₃O₂]Hf(MeCp)₂(OMe), where the inhibitor's group is in square brackets", "vibrations": "calculated and estimated", "over_its_transition_state_from_the_bound_molecule": {"log10_prefactor_per_second_at_250_C": 11.7, "log10_rate_constant_per_second": {"r²SCAN+rVV10": [-10.1, -6.0, -3.1], "rev-vdW-DF2": [-10.6, -6.4, -3.5], "optB88-vdW": [-11.2, -6.8, -3.8], "HSE06-D3(BJ)": [-12.3, -7.7, -4.6], "ωB97M-V": [-10.6, -6.3, -3.4], "spread": [2.2, 1.7, 1.5]}}, "log10_rate_per_site_per_second_if_it_were_the_only_reaction": {"r²SCAN+rVV10": [-15.8, -13.4, -11.7], "rev-vdW-DF2": [-17.5, -14.8, -12.9], "optB88-vdW": [-13.6, -11.7, -10.3], "HSE06-D3(BJ)": [-17.4, -14.7, -12.9], "ωB97M-V": [-14.9, -12.7, -11.2], "spread": [3.9, 3.1, 2.6]}}]}}, "on_the_layer_with_one_molecule_missing": {"the_layer_alone": {"room_above_the_roomiest_site_Å": 5.2, "gap_eV": {"r²SCAN+rVV10": 5.16, "HSE06-D3(BJ)": 6.57}, "band_edges_from_the_vacuum_eV": {"r²SCAN+rVV10": {"highest_filled": -7.01, "lowest_empty": -1.85}, "HSE06-D3(BJ)": {"highest_filled": -7.95, "lowest_empty": -1.38}}, "dipole_e_Å": -0.27}, "binding": {"value": {"quantity": "adsorption energy of the whole precursor, which is negative where it binds", "eV": {"r²SCAN+rVV10": -1.07, "HSE06-D3(BJ)": -1.11, "optB88-vdW": -1.34, "rev-vdW-DF2": -0.98, "ωB97M-V": -1.15}, "agreement": "The slab's 5 methods with dispersion agree on the sign, and span 0.36 eV, or 34% of r²SCAN+rVV10's value."}, "held_by": "hydrogen bonding of its O to the face's H", "shortest_distances_Å": {"its O to the face's H": 1.62}, "height_of_its_Hf_above_the_undisturbed_layer's_highest_heavy_atom_Å": 0.1, "bader_charge_of_the_bound_molecule_e": 0.06}, "reactions": [{"sort": "exchange of its Me with the face's O–H", "equation": "O–H* + Hf(MeCp)₂Me(OMe) → O–Hf(MeCp)₂(OMe)* + CH₄", "outcome": "DFT converged a saddle, which in the learned potential leads from the whole precursor to the products. On the way in between the inhibitors, the potential found no hump that lay above both its own top of the reaction and a level 1.1 eV under the gas.", "values": [{"quantity": "energy of the saddle, from the layer and the gas apart", "eV": {"r²SCAN+rVV10": 0.05, "HSE06-D3(BJ)": 0.02, "optB88-vdW": -0.3, "rev-vdW-DF2": 0.07, "ωB97M-V": 0.07}, "agreement": "The slab's 5 methods with dispersion disagree on the sign, and span 0.37 eV, about a value near zero."}, {"quantity": "barrier, from the bound precursor to the saddle", "eV": {"r²SCAN+rVV10": 1.13, "HSE06-D3(BJ)": 1.14, "optB88-vdW": 1.03, "rev-vdW-DF2": 1.04, "ωB97M-V": 1.22}, "agreement": "The slab's 5 methods with dispersion span 0.19 eV, or 17% of r²SCAN+rVV10's value."}, {"quantity": "that top less the same reaction's on the clean face, each from its own reactants apart, in its own cell and at its own best site, which needn't be the same one", "eV": {"r²SCAN+rVV10": 0.79, "HSE06-D3(BJ)": 0.82, "optB88-vdW": 0.76, "rev-vdW-DF2": 0.79, "ωB97M-V": 0.68}, "agreement": "The slab's 5 methods with dispersion agree on the sign, and span 0.14 eV, or 18% of r²SCAN+rVV10's value."}, {"quantity": "reaction energy with all the products on the surface, from the layer and the gas apart", "eV": {"r²SCAN+rVV10": -2.25, "HSE06-D3(BJ)": -2.35, "optB88-vdW": -2.62, "rev-vdW-DF2": -2.15, "ωB97M-V": -2.36}, "agreement": "The slab's 5 methods with dispersion agree on the sign, and span 0.47 eV, or 21% of r²SCAN+rVV10's value."}, {"quantity": "reaction energy with its last product in the gas, from the layer and the gas apart", "eV": {"r²SCAN+rVV10": -2.08, "HSE06-D3(BJ)": -2.2, "optB88-vdW": -2.39, "rev-vdW-DF2": -2.0, "ωB97M-V": -2.18}, "agreement": "The slab's 5 methods with dispersion agree on the sign, and span 0.39 eV, or 19% of r²SCAN+rVV10's value."}], "states": [{"state": "the reaction's top", "energy_eV": 0.05, "lengths_Å": {"H91–C149": 1.34, "Hf122–O90": 3.15, "O90–H91": 1.29, "Hf122–C149": 2.39}, "height_of_its_Hf_above_the_undisturbed_layer's_highest_heavy_atom_Å": -0.1, "bonded_neighbours_Å": {"O90": "Si71 1.56", "H91": "C149 1.34", "Hf122": "O154 1.96, 11 C at 2.39 to 2.56", "C149": "H152 1.09, H150 1.09, H151 1.10, H91 1.34, Hf122 2.39"}, "bader_charges_e": {"O90": -1.55, "H91": 0.45, "Hf122": 2.31, "C149": -0.52}, "gap_eV": {"r²SCAN+rVV10": 4.12, "HSE06-D3(BJ)": 5.02}, "dipole_e_Å": 0.13}, {"state": "the products on the surface", "energy_eV": -2.25, "lengths_Å": {"H91–C149": 1.09, "Hf122–O90": 2.02, "O90–H91": 5.95, "Hf122–C149": 5.06}, "height_of_its_Hf_above_the_undisturbed_layer's_highest_heavy_atom_Å": -0.9, "bonded_neighbours_Å": {"O90": "Si71 1.57, Hf122 2.02", "H91": "C149 1.09", "Hf122": "O154 1.93, O90 2.02, 10 C at 2.49 to 2.57", "C149": "H151 1.09, H150 1.09, H91 1.09, H152 1.09"}, "bader_charges_e": {"O90": -1.55, "H91": -0.02, "Hf122": 2.42, "C149": 0.0}, "gap_eV": {"r²SCAN+rVV10": 3.72, "HSE06-D3(BJ)": 4.45}, "dipole_e_Å": -0.14}, {"state": "the surface without what leaves", "energy_eV": -2.08, "lengths_Å": {"Hf122–O90": 2.02}, "height_of_its_Hf_above_the_undisturbed_layer's_highest_heavy_atom_Å": -0.9, "bonded_neighbours_Å": {"O90": "Si71 1.57, Hf122 2.02", "Hf122": "O154 1.93, O90 2.02, 10 C at 2.50 to 2.58"}, "bader_charges_e": {"O90": -1.54, "Hf122": 2.42}, "gap_eV": {"r²SCAN+rVV10": 3.71, "HSE06-D3(BJ)": 4.44}, "dipole_e_Å": -0.12}], "positions_Å": {"the reaction's top": "Si71 10.35 0.75 14.60; O90 11.25 0.83 15.87; H91 11.28 1.23 17.09; Hf122 13.18 0.53 18.33; C123 15.34 0.61 17.11; C124 15.50 1.57 18.14; C125 16.49 1.47 19.25; C126 14.56 2.61 17.89; C127 13.85 2.30 16.71; C128 14.33 1.06 16.22; H129 15.95 -0.28 16.99; H130 16.63 2.43 19.74; H131 17.45 1.13 18.87; H132 16.17 0.76 20.02; H133 14.40 3.48 18.50; H134 13.06 2.89 16.28; H135 13.96 0.55 15.35; C136 13.47 -1.78 19.29; C137 12.11 -1.45 19.53; C138 11.47 -1.28 20.87; C139 11.49 -1.31 18.27; C140 12.44 -1.58 17.26; C141 13.67 -1.88 17.89; H142 14.22 -1.92 20.05; H143 10.50 -0.79 20.78; H144 12.10 -0.68 21.53; H145 11.31 -2.25 21.35; H146 10.46 -1.01 18.11; H147 12.26 -1.49 16.20; H148 14.59 -2.14 17.40; C149 11.13 1.75 18.32; H150 10.08 1.85 18.05; H151 11.10 1.27 19.30; H152 11.52 2.77 18.43; C153 13.58 2.19 20.98; O154 13.39 1.04 20.21; H155 12.78 2.93 20.79; H156 14.54 2.67 20.76; H157 13.56 1.93 22.05"}}, {"sort": "exchange of its OMe with the face's O–H", "equation": "O–H* + Hf(MeCp)₂Me(OMe) → O–Hf(MeCp)₂Me* + MeOH"}, {"sort": "an attack at the O that anchors the inhibitor, with a ligand going to the face's Si", "equation": "[C₂H₃O₂]* + Hf(MeCp)₂Me(OMe) → Me* + [C₂H₃O₂]Hf(MeCp)₂(OMe)"}], "rates": {"celsius": [150, 250, 350], "gas_pressure_Pa": 10, "log10_collisions_with_a_site_per_second": [4.1, 4.1, 4.0], "the_whole_molecule": {"vibrations": "estimated", "entropy_of_adsorption_J_per_mol_K_at_250_C_and_1_bar": -209, "desorption": {"log10_prefactor_per_second_at_250_C": 18.8, "arrhenius_activation_energy_eV_at_250_C": {"r²SCAN+rVV10": 0.96, "rev-vdW-DF2": 0.86, "optB88-vdW": 1.22, "HSE06-D3(BJ)": 1.0, "ωB97M-V": 1.04}, "log10_rate_constant_per_second": {"r²SCAN+rVV10": [7.3, 9.5, 11.0], "rev-vdW-DF2": [8.4, 10.4, 11.8], "optB88-vdW": [4.2, 7.0, 8.8], "HSE06-D3(BJ)": [6.8, 9.1, 10.7], "ωB97M-V": [6.4, 8.8, 10.3], "spread": [4.2, 3.4, 3.0]}}, "log10_share_of_sites_taken_if_it_did_not_react": {"r²SCAN+rVV10": [-3.2, -5.4, -6.9], "rev-vdW-DF2": [-4.3, -6.4, -7.7], "optB88-vdW": [-0.3, -2.9, -4.8], "HSE06-D3(BJ)": [-2.7, -5.1, -6.6], "ωB97M-V": [-2.2, -4.7, -6.3], "spread": [4.0, 3.5, 2.9]}}, "reactions": [{"equation": "O–H* + Hf(MeCp)₂Me(OMe) → O–Hf(MeCp)₂(OMe)* + CH₄", "vibrations": "calculated and estimated", "over_its_transition_state_from_the_bound_molecule": {"log10_prefactor_per_second_at_250_C": 13.0, "arrhenius_activation_energy_eV_at_250_C": {"r²SCAN+rVV10": 1.03, "rev-vdW-DF2": 0.95, "optB88-vdW": 0.94, "HSE06-D3(BJ)": 1.04, "ωB97M-V": 1.13}, "log10_rate_constant_per_second": {"r²SCAN+rVV10": [0.7, 3.0, 4.6], "rev-vdW-DF2": [1.6, 3.8, 5.3], "optB88-vdW": [1.8, 3.9, 5.4], "HSE06-D3(BJ)": [0.5, 2.9, 4.5], "ωB97M-V": [-0.5, 2.1, 3.8], "spread": [2.3, 1.8, 1.6]}}, "log10_reverse_rate_constant_per_second": {"r²SCAN+rVV10": [-12.3, -7.3, -3.9], "rev-vdW-DF2": [-11.1, -6.4, -3.1], "optB88-vdW": [-12.3, -7.3, -4.0], "HSE06-D3(BJ)": [-13.0, -7.9, -4.4], "ωB97M-V": [-13.8, -8.5, -4.9], "spread": [2.7, 2.1, 1.8]}, "desorption_of_its_by_product": "at once", "log10_chance_that_a_colliding_molecule_reacts_before_it_leaves": {"r²SCAN+rVV10": [-6.7, -6.5, -6.4], "rev-vdW-DF2": [-6.8, -6.6, -6.5], "optB88-vdW": [-2.4, -3.1, -3.5], "HSE06-D3(BJ)": [-6.3, -6.2, -6.1], "ωB97M-V": [-6.9, -6.7, -6.5], "spread": [4.5, 3.6, 3.0]}, "log10_rate_per_site_per_second_if_it_were_the_only_reaction": {"r²SCAN+rVV10": [-2.5, -2.4, -2.3], "rev-vdW-DF2": [-2.7, -2.6, -2.5], "optB88-vdW": [1.4, 1.0, 0.5], "HSE06-D3(BJ)": [-2.2, -2.2, -2.1], "ωB97M-V": [-2.8, -2.6, -2.5], "spread": [4.2, 3.6, 3.0]}}, {"equation": "O–H* + Hf(MeCp)₂Me(OMe) → O–Hf(MeCp)₂Me* + MeOH"}, {"equation": "[C₂H₃O₂]* + Hf(MeCp)₂Me(OMe) → Me* + [C₂H₃O₂]Hf(MeCp)₂(OMe), where the inhibitor's group is in square brackets", "vibrations": "estimated", "over_its_transition_state_from_the_bound_molecule": {"log10_prefactor_per_second_at_250_C": 11.1, "log10_rate_constant_per_second": {"r²SCAN+rVV10": [-14.3, -9.5, -6.1], "rev-vdW-DF2": [-14.3, -9.4, -6.1], "optB88-vdW": [-14.3, -9.4, -6.1], "HSE06-D3(BJ)": [-15.5, -10.4, -7.0], "ωB97M-V": [-14.2, -9.4, -6.1], "spread": [1.3, 1.0, 0.9]}}, "log10_rate_per_site_per_second_if_it_were_the_only_reaction": {"r²SCAN+rVV10": [-17.5, -14.9, -13.1], "rev-vdW-DF2": [-18.6, -15.8, -13.8], "optB88-vdW": [-14.6, -12.4, -11.0], "HSE06-D3(BJ)": [-18.2, -15.5, -13.6], "ωB97M-V": [-16.5, -14.1, -12.4], "spread": [4.0, 3.4, 2.8]}}]}}, "run_times": ["annealing of the layer with the learned potential PET-MAD and D3(BJ), 2 runs (121 to 126 atoms): 353 to 488 s each on 16 vCPUs (AMD EPYC).", "search for the precursor's poses on the layer with the learned potential PET-MAD and D3(BJ), 2 runs (157 to 162 atoms): 1,118 to 1,242 s each on 16 vCPUs (AMD EPYC).", "search for the precursor's reaction in the layer with the learned potential PET-MAD and D3(BJ), 6 runs (157 to 162 atoms): 2,789 to 4,919 s each on 16 vCPUs (AMD EPYC, Intel Xeon).", "r²SCAN+rVV10 relaxation of a molecule in the DFT code, with the learned potential PET-MAD choosing the steps, 3 runs (36 to 39 atoms): 74 to 143 s each on 16 vCPUs (AMD EPYC).", "r²SCAN+rVV10 single point of a molecule in the DFT code, with a search for lower electronic states, 3 runs (36 to 39 atoms): 57 to 101 s each on 16 vCPUs (AMD EPYC, Intel Xeon).", "r²SCAN+rVV10 relaxation, with the learned potential PET-MAD choosing the steps, 30 runs (118 to 162 atoms): 24 to 568 s each on 16 vCPUs (AMD EPYC, Intel Xeon).", "anneals by molecular dynamics, and relaxations with a learned potential, and not DFT, 8 runs (157 to 162 atoms): 48 to 140 s each on one shared H100.", "r²SCAN+rVV10 single point, with a search for lower electronic states, 23 runs (118 to 162 atoms): 51 to 249 s each on 16 vCPUs (AMD EPYC, Intel Xeon).", "r²SCAN+rVV10 search for a saddle in the DFT code, with the learned potential PET-MAD choosing the steps, 12 runs (157 to 162 atoms): 174 to 708 s each on 16 vCPUs (AMD EPYC, Intel Xeon).", "r²SCAN+rVV10 relaxation of a molecule in the DFT code, with the learned potential PET-MAD choosing the steps, 2 runs (5 to 6 atoms): 16 to 27 s each on 8 vCPUs (AMD EPYC).", "r²SCAN+rVV10 single point of a molecule in the DFT code, with a search for lower electronic states, 2 runs (5 to 6 atoms): 23 to 31 s each on 8 vCPUs (AMD EPYC).", "rev-vdW-DF2 single point, with a search for lower electronic states, 3 runs (121 to 156 atoms): 54 to 373 s each on 16 vCPUs (AMD EPYC, Intel Xeon).", "optB88-vdW single point, with a search for lower electronic states, 3 runs (121 to 156 atoms): 54 to 75 s each on 16 vCPUs (AMD EPYC).", "HSE06-D3(BJ) single point, with a search for lower electronic states, 2 runs (121 to 126 atoms): 17 to 22 s each on one H100.", "ωB97M-V single point, with a search for lower electronic states (126 atoms): 32 s on one H200.", "rev-vdW-DF2 single point of a molecule in the DFT code, with a search for lower electronic states, 3 runs (36 to 39 atoms): 27 to 42 s each on 16 vCPUs (AMD EPYC).", "optB88-vdW single point of a molecule in the DFT code, with a search for lower electronic states, 3 runs (36 to 39 atoms): 40 to 52 s each on 16 vCPUs (AMD EPYC, Intel Xeon).", "HSE06-D3(BJ) single point of a molecule in the DFT code, with a search for lower electronic states, 2 runs (36 to 39 atoms): 11 to 16 s each on one H200.", "ωB97M-V single point of a molecule in the DFT code, with a search for lower electronic states, 3 runs (36 to 39 atoms): 22 to 27 s each on one H200.", "rev-vdW-DF2 single point of a molecule in the DFT code, with a search for lower electronic states, 2 runs (5 to 6 atoms): 13 to 16 s each on 8 vCPUs (AMD EPYC).", "optB88-vdW single point of a molecule in the DFT code, with a search for lower electronic states, 2 runs (5 to 6 atoms): 13 to 17 s each on 8 vCPUs (AMD EPYC).", "HSE06-D3(BJ) single point of a molecule in the DFT code, with a search for lower electronic states, 2 runs (5 to 6 atoms): 14 s each on 8 vCPUs (AMD EPYC).", "ωB97M-V single point of a molecule in the DFT code, with a search for lower electronic states, 2 runs (5 to 6 atoms): 40 to 60 s each on 8 vCPUs (AMD EPYC).", "rev-vdW-DF2 single points on 10 structures in the DFT code, with a search for lower electronic states, 2 runs (157 to 162 atoms): 667 to 824 s each on 16 vCPUs (AMD EPYC).", "optB88-vdW single points on 10 structures in the DFT code, with a search for lower electronic states, 2 runs (157 to 162 atoms): 740 to 773 s each on 16 vCPUs (AMD EPYC).", "HSE06-D3(BJ) single points on 10 structures in the DFT code, with a search for lower electronic states, 2 runs (157 to 162 atoms): 136 to 173 s each on one H200.", "ωB97M-V single points on 10 structures in the DFT code, with a search for lower electronic states (162 atoms): 309 s on one H200.", "r²SCAN+rVV10 force constants by finite differences in the DFT code, 16 runs (36 to 162 atoms): 127 to 2,962 s each on 16 vCPUs (AMD EPYC, Intel Xeon).", "ωB97M-V single point, with a search for lower electronic states (121 atoms): 36 s on one H100.", "HSE06-D3(BJ) single point of a molecule in the DFT code, with a search for lower electronic states (39 atoms): 14 s on one H100.", "ωB97M-V single points on 10 structures in the DFT code, with a search for lower electronic states (157 atoms): 324 s on one H100.", "HSE06-D3(BJ) single point, with a search for lower electronic states (156 atoms): 259 s on 16 vCPUs (AMD EPYC).", "ωB97M-V single point, with a search for lower electronic states (156 atoms): 4,786 s on 16 vCPUs (Intel Xeon)."]}